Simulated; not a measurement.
{"formula": "C18H32O22Y2", "space_group": "P-1", "property": "band gap", "method": {"name": "HSE06, without phonons or spin–orbit coupling, but for the values that name the coupling", "program": "dft", "known_error": "In our tests on 150 semiconductors to which it gave 1 to 4 eV, HSE06 missed the measured gap by 0.3 eV on average, and was up to about 1 eV too narrow in ionic ones."}, "notes": ["Coordinates of k are in the reciprocal axes of the conventional cell."], "caution": "The crystal's structure or ground state is in some doubt; see the notes after the results.", "values": {"band_gap_eV": 3.38, "gap_type": "direct", "valence_top_at": "zone-boundary point k = (0, 0, 0.5)", "conduction_bottom_at": "zone-boundary point k = (0, 0, 0.5)", "least_direct_gap_eV": 3.38, "band_gap_with_spin_orbit_eV": 3.38}, "structure": {"cell": {"a": 9.092, "b": 9.309, "c": 9.629, "alpha": 75.65, "beta": 64.31, "gamma": 90.25}, "sites": [["Y", "2i", 0.065, 0.1213, 0.1401], ["H", "2i", -0.0219, 0.2428, 0.883], ["H", "2i", 0.0819, 0.6642, -0.0095], ["H", "2i", 0.096, 0.5757, 0.3167], ["H", "2i", 0.1262, 0.3135, 0.3942], ["H", "2i", 0.1795, 0.0761, 0.3909], ["H", "2i", 0.225, 0.4398, 0.9777], ["H", "2i", 0.3162, 0.3752, 0.0825], ["H", "2i", 0.3109, 0.6532, 0.4695], ["H", "2i", 0.3335, 0.169, 0.23], ["H", "2i", 0.2909, 0.7975, 0.1739], ["H", "2i", 0.3088, 0.9747, 0.5817], ["H", "2i", 0.4322, 0.6564, 0.8456], ["H", "2i", 0.4655, 0.4782, 0.6775], ["H", "2i", 0.4504, 0.7001, 0.9849], ["H", "2i", 0.4381, 0.932, 0.315], ["H", "2i", 0.4797, 0.8072, 0.1301], ["C", "2i", 0.0116, 0.1631, 0.6364], ["C", "2i", 0.0162, 0.57, 0.4411], ["C", "2i", 0.0478, 0.3081, 0.5185], ["C", "2i", 0.2243, 0.6584, 0.7182], ["C", "2i", 0.2986, 0.0476, 0.8386], ["C", "2i", 0.33, 0.6103, 0.5753], ["C", "2i", 0.4295, 0.0019, 0.5719], ["C", "2i", 0.4423, 0.0391, 0.6928], ["C", "2i", 0.4474, 0.5212, 0.5708], ["O", "2i", 0.0146, 0.2915, 0.9441], ["O", "2i", 0.0764, 0.0523, 0.5913], ["O", "2i", 0.0862, 0.8551, 0.2153], ["O", "2i", 0.1237, 0.7477, 0.7047], ["O", "2i", 0.1537, 1.0038, 0.8677], ["O", "2i", 0.2172, 0.3598, 0.0694], ["O", "2i", 0.2333, 0.0976, 0.2729], ["O", "2i", 0.2399, 0.613, 0.8465], ["O", "2i", 0.3239, 0.1036, 0.9356], ["O", "2i", 0.3819, 0.7384, 0.1601], ["O", "2i", 0.4855, 0.3166, 0.1224]], "relaxed_in": "r²SCAN+rVV10", "starting_structure": "a measured one from the Crystallography Open Database"}, "ground_state": {"method": "r²SCAN+rVV10", "program": "dft", "energy_above_hull_meV_per_atom": 125, "band_gap_eV": 2.63, "magnetic_order": "none"}, "notes_on_the_results": {"notes": ["Spin–orbit coupling doesn't change the gap in r²SCAN on this structure, and so is taken not to change HSE06's.", "The remaining notes are on the crystal's structure and ground state.", "Its volume ends 5% smaller than in the measured structure from which it began."]}, "run_times": {"this_property": ["HSE06 single point with band energies (74 atoms, 18 k-points, bands at 6 k-points): 52 s on 32 vCPUs (AMD EPYC).", "r²SCAN single point, 2 runs (74 atoms): 11 s (18 k-points) and 26 s (4×4×4 k-mesh) on 16 vCPUs (AMD EPYC).", "r²SCAN single point with band energies, 2 runs (74 atoms, 18 k-points): 12 s (bands at 7 k-points) and 37 s (bands at 96 k-points) on 16 vCPUs (AMD EPYC).", "r²SCAN+SOC single point with band energies (74 atoms, 18 k-points, with a search for the band edges over many further k-points): 35 s on 16 vCPUs (AMD EPYC).", "Together these used 60 vCPU-minutes.", "Of these, the runs added for a study of the band edges with spin–orbit coupling (methods run: r²SCAN, r²SCAN+SOC) used 32 vCPU-minutes.", "A calculation may also rest on runs that weren't added for it."]}}